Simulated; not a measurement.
{"formula": "PbMgSi2O6", "space_group": "C2/c", "property": "refractive index and optical absorption", "method": {"name": "r²SCAN by independent particles, moved to HSE06's gap, without excitons, local fields, phonons or spin–orbit coupling", "program": "dft", "known_error": "In our tests on 54 crystals with direct gaps over 1.2 eV, it missed the refractive index measured below the gap by 3% on average, while Abbe numbers were about a quarter too high, and absorption near the edge was often only half the measured."}, "notes": ["If p, d or f levels of Pb form a band edge, spin–orbit coupling mixes them, which can shrink the spread between polarisations.", "The onsets share the error of HSE06's gap. In our tests on 56 compounds of Tl, Pb or Bi, HSE06 without spin–orbit coupling missed the measured gap by 0.5 eV on average, and was usually too wide.", "Coordinates of k are in the reciprocal axes of the conventional cell.", "The remaining notes are on the crystal's structure and ground state.", "The gap in r²SCAN is typically 20 to 30% too narrow, by our tests.", "With spin–orbit coupling a gap in r²SCAN is usually too narrow, so it needn't be nearer the real one than the gap without."], "caution": "Some of these results are doubtful; see the notes after them.", "values": {"refractive_index_at_long_wavelengths": 1.84, "electronic_permittivity": 3.39, "refractive_index_at_589_nm": 1.87, "refractive_index_at_589_nm_by_polarisation": {"at 23° from a": 1.84, "along b": 1.86, "at 38° from c": 1.9}, "birefringence_at_long_wavelengths": 0.055, "birefringence_at_589_nm": 0.06, "abbe_number": 41, "onset_of_direct_absorption_at_1_per_μm_eV": 5.2, "onset_above_band_gap_eV": 0.04, "onset_of_direct_absorption_at_10_per_μm_eV": 5.86, "direct_absorption_at_589_nm_per_μm": 0, "efficiency_of_an_ideal_solar_cell_0.5_μm_thick_by_direct_absorption_percent": 0.0}, "structure": {"cell": {"a": 9.913, "b": 9.239, "c": 5.342, "beta": 105.07}, "sites": [["Pb", "4e", 0, 0.2072, 0.25], ["Mg", "4e", 0, 0.5957, 0.25], ["Si", "8f", 0.2179, 0.0897, 0.7859], ["O", "8f", 0.1129, 0.4204, 0.135], ["O", "8f", 0.1452, 0.2442, 0.7117], ["O", "8f", 0.1619, 0.0144, 0.0224]], "relaxed_in": "r²SCAN", "starting_structure": "a calculated one from the Alexandria database"}, "ground_state": {"method": "r²SCAN", "program": "dft", "energy_above_hull_meV_per_atom": 12, "magnetic_order": "none"}, "notes_on_the_results": {"notes": ["Every transition is moved up by 0.78 eV, which makes the least direct gap 5.16 eV, as in HSE06. That is also its band gap.", "The transition across r²SCAN's least direct gap, at the zone-boundary point k = (1, 0, 0), is allowed: its Kane energy 2|p|²/m is 1.41 eV, as a mean over polarisations.", "Some polarisation reaches 1 per μm at 5.16 eV, and at 5.75 eV all of them do, a spread of 0.58 eV. The first polarisation lies at 34° from a and the last at 13° from c, 84° apart.", "Up to 12 eV, the mean ε₂, smoothed by 0.1 eV, has peaks of 1.2 at 6.0 eV and 4.7 at 8.0 eV.", "Spin–orbit coupling, which is left out, narrows the least direct gap by 0.36 eV, and may move the onsets by as much."]}, "run_times": {"this_property": ["HSE06 single point with band energies (20 atoms, 24 k-points, bands at 4 k-points): 11 s on 16 vCPUs (AMD EPYC).", "r²SCAN single point with independent-particle optics (20 atoms, 75 k-points, 122 bands, k·p interpolation between the k-points): 65 s on 4 vCPUs (Intel Xeon).", "r²SCAN single point with independent-particle optics (20 atoms, 75 k-points, 1 k-point for the optics, 33 empty bands): 58 s on 4 vCPUs (Intel Xeon).", "Together these used 11 vCPU-minutes."]}}